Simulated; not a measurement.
{"title": "Al (adatom) + In (top layer) → Al (top layer) + In (adatom), on InP(110), with its path", "sort": "an adatom's exchange into the top layer", "process": "epitaxy on InP from the vapour, or its doping, pretreatment or contamination", "equation": "Al (adatom) + In (top layer) → Al (top layer) + In (adatom)", "surface": "InP(110): unreconstructed, and the face of cleavage rather than the usual one of growth. It is clean. Before the step it holds one adatom, in the lowest place that was found outside the top layer. The displaced atom ends wherever the lowest path that was found leaves it, which needn't be its own lowest place.", "series": [{"series": "an adatom's exchange into the top layer, as the crystal changes (dopant: Al; its sublattice: cation sites; face: (110); cover: none)", "what_changes": "the crystal", "here": "InP"}, {"series": "an adatom's exchange into the top layer, as the dopant changes (its sublattice: cation sites; crystal: InP; face: (110); cover: none)", "what_changes": "the dopant", "here": "Al"}], "method": {"slab": "The slab has 5 atomic layers, and was built at the bulk's r²SCAN+rVV10 lattice constants. Its lowest layer is held, as is the underside's ending of H. The top's reconstruction and cover were chosen, and weren't tested against others. For this record DFT relaxed all but the 24 held atoms of the slab's 73 (AlIn₃₀P₃₀H₁₂), in a periodic cell of 12.49 by 11.77 Å at 90° (1.47 nm²) that is 22.5 Å high.", "dft": "Plane-wave PAW DFT in our DFT code, with a cutoff of 510 eV (around which the plane waves fade out), a 2×2 mesh of k-points shifted from Γ by 0.5 and 0.5 of a step, Gaussian smearing of 0.02 eV and a dipole correction. Structures were converged on r²SCAN+rVV10's own forces, to 0.03 eV/Å unless a doubt says otherwise, by our optimiser, in which a learned potential only chooses the next point. Each energy is then a single point with a search for lower electronic states, magnetic ones included. The values in HSE06-D3(BJ), rev-vdW-DF2 and RPBE are such single points on r²SCAN+rVV10's structures, and not those methods' own minima or saddles. RPBE has no dispersion term, so can put a state that dispersion binds, as it does a large adsorbed molecule, far too high.", "search": "Paths were searched with the potential PET-MAD (PET-MAD-S 1.6, learned from r²SCAN without spin), with D3(BJ) added. It relaxed 30 chains of images to 5 given ends, and found 30 paths, repeats included. 4 of the lowest paths were then tried in DFT. The record gives one that runs downhill from the gas if there is one, and otherwise the lowest, preferring those without side reactions. Each saddle has a negative curvature in DFT, and was followed down on both sides. A lower path, or another reaction altogether, may exist.", "zero_point_terms": "They are harmonic, from the vibrations of 7 atoms at and around the reacting bonds, with all the others held. Each is for r²SCAN+rVV10's own states, and needn't suit a method whose value is between others.", "warnings": "The optimiser's points go through the program's interface for dynamics, which can warn of a trajectory's energy whenever the search jumps to an unrelated structure. A real change of electronic state at a given structure shows against its single point, and is then listed as a doubt."}, "known_errors": ["This sort of step hasn't been checked against measurements. Where 17 of our saddles' energies from the gas were set against experiments, mostly for small molecules on silicon and metals, r²SCAN+rVV10 was off by 0.38 eV on average (70% of their mean size), and too low in 16. On the same structures the error was 0.30 eV (55%) in rev-vdW-DF2, 0.28 eV (51%) in RPBE.", "In 94 random steps of this kind, a second search with two to four times the tries found a path more than 0.1 eV lower, or one with no barrier, in 6, where barriers averaged 1.0 eV. Six slower ones hadn't ended, and neither search can find a mechanism that wasn't among its routes.", "On our structures, mostly of non-metals, VASP's single points repeated 133 of r²SCAN+rVV10's barriers to 0.008 eV on average (1% of their mean size), and 159 reaction energies to 0.012 eV (1%). A finer k-mesh moved such values by under 0.01 eV on average (under 1%), and by 0.17 eV at most.", "Energies are electronic ones, extrapolated to no smearing, with no zero-point, thermal or entropy terms and no spin–orbit coupling. They hold for this slab and coverage, and the slab's size wasn't varied for this case."], "reacting_bonds": {"site_and_mechanism": "the Al adatom takes a top In atom's place, and pushes it out onto the surface"}, "outcome": "4 saddles were found on the path.", "values": [{"quantity": "barrier", "definition": "The energy of saddle 3 less that of the surface before the step. It's the path's largest rise from a minimum to a later saddle.", "eV": {"r²SCAN+rVV10": 0.81, "HSE06-D3(BJ)": 0.83, "rev-vdW-DF2": 0.75, "RPBE": 0.78}, "agreement": "The slab's 3 methods with dispersion span 0.08 eV, or 10% of r²SCAN+rVV10's value.", "zero_point_term_to_add_eV": {"r²SCAN+rVV10": -0.01}}, {"quantity": "reverse barrier", "definition": "The energy of saddle 3 less that of intermediate 3. It's the largest such rise on the way back from the path's end. In HSE06-D3(BJ) and RPBE, another of the path's saddles or minima gives a larger value, which is the one given.", "eV": {"r²SCAN+rVV10": 1.75, "HSE06-D3(BJ)": 1.8, "rev-vdW-DF2": 1.69, "RPBE": 1.76}, "agreement": "The slab's 3 methods with dispersion span 0.11 eV, or 6% of r²SCAN+rVV10's value.", "zero_point_term_to_add_eV": {"r²SCAN+rVV10": -0.02}}, {"quantity": "reaction energy", "definition": "The energy of the path's end less that of the surface before the step. It's negative where the step releases energy. The product is the minimum in which this path ends, and may not be the lowest.", "eV": {"r²SCAN+rVV10": -0.93, "HSE06-D3(BJ)": -0.97, "rev-vdW-DF2": -0.93, "RPBE": -0.98}, "agreement": "The slab's 3 methods with dispersion agree on the sign, and span 0.04 eV, or 4% of r²SCAN+rVV10's value. RPBE, without dispersion, has the same sign as r²SCAN+rVV10.", "zero_point_term_to_add_eV": {"r²SCAN+rVV10": 0.0}}, {"quantity": "reaction energy to the lowest product found", "definition": "The same equation's energy, to the lowest product of a separate search over sites and conformers, which a learned potential proposed and DFT relaxed. No path to that product was calculated. This case's series take this value. In it In1 is bonded to P10, P12 and In7; Al73 is bonded to P13, P12 and P10.", "eV": {"r²SCAN+rVV10": -1.09, "HSE06-D3(BJ)": -1.1, "rev-vdW-DF2": -1.1, "RPBE": -1.13}, "agreement": "The slab's 3 methods with dispersion agree on the sign, and span 0.01 eV, or 1% of r²SCAN+rVV10's value. RPBE, without dispersion, has the same sign as r²SCAN+rVV10."}], "rate_constants": {"about": "log₁₀ of rates in s⁻¹ over one saddle at one site, by harmonic transition-state theory. Each takes its method's energies, and r²SCAN+rVV10's quantum vibrations of the atoms that the zero-point terms cover, with those under 50 cm⁻¹ raised to that. The spread is that of the methods with dispersion. It isn't the whole error, since tunnelling, other paths, anharmonic motion and the other atoms' entropy are left out. None is given where a barrier is too low for the theory, or from a molecule that the method binds by under 3kT. They haven't been checked against measurements, and aren't rates of growth or etching.", "tables": [{"of": "From the surface before the step over saddle 3.", "rates": [{"celsius": 400, "log10_per_second": {"r²SCAN+rVV10": 6.9, "HSE06-D3(BJ)": 6.7, "rev-vdW-DF2": 7.3, "RPBE": 7.1}, "spread_in_decades": 0.6}, {"celsius": 550, "log10_per_second": {"r²SCAN+rVV10": 8.0, "HSE06-D3(BJ)": 7.9, "rev-vdW-DF2": 8.3, "RPBE": 8.2}, "spread_in_decades": 0.4}, {"celsius": 700, "log10_per_second": {"r²SCAN+rVV10": 8.7, "HSE06-D3(BJ)": 8.6, "rev-vdW-DF2": 9.0, "RPBE": 8.9}, "spread_in_decades": 0.4}]}, {"of": "Backwards from intermediate 3 over saddle 3. In RPBE another saddle or minimum gives a larger rise, so there the step is probably slower.", "rates": [{"celsius": 400, "log10_per_second": {"r²SCAN+rVV10": -0.5, "HSE06-D3(BJ)": -0.7, "rev-vdW-DF2": 0.0, "RPBE": -0.1}, "spread_in_decades": 0.7}, {"celsius": 550, "log10_per_second": {"r²SCAN+rVV10": 1.9, "HSE06-D3(BJ)": 1.8, "rev-vdW-DF2": 2.3, "RPBE": 2.2}, "spread_in_decades": 0.5}, {"celsius": 700, "log10_per_second": {"r²SCAN+rVV10": 3.6, "HSE06-D3(BJ)": 3.4, "rev-vdW-DF2": 3.9, "RPBE": 3.8}, "spread_in_decades": 0.5}]}]}, "notes": ["HSE06-D3(BJ)'s values are less sure, since the program warned of the path's end (dispersion reference change).", "rev-vdW-DF2's values are less sure, since the program warned of saddle 1 (changed spin)."], "states": {"about": "All of these are r²SCAN+rVV10's, unless a key names another method. An atom's number is its place in the cell, and a bonded neighbour is any atom within about 1.3 times the sum of the covalent radii, which at a saddle can be a mere contact. Energies count from the surface before the step, with any arriving gas far away. An imaginary wavenumber is from DFT's curvature along a direction that the optimiser's model gave, so its size is a lower limit. Atoms' moments are Hirshfeld's. A slab's gap and edges are those of the whole thin slab at its k-points, surface states and underside included, so they aren't the material's own. Those points omit Γ, so they can overstate even the slab's gap, and serve only to compare states. The dipole is the whole cell's, and is positive where its positive end is on top.", "in_order": [{"state": "the surface before the step", "is": "a minimum", "energy_eV": 0.0, "bonded_neighbours_Å": {"Al73": "P4 2.44, P6 2.52, In1 2.72, In7 3.25", "In1": "P12 2.56, P10 2.57, P13 2.64, Al73 2.72"}, "bader_charges_e": {"Al73": 1.27, "In1": 0.61}, "moments_muB": {"cell": 1.0, "In8": 0.45, "P5": 0.14}, "gap_eV": {"r²SCAN+rVV10": 0.76, "HSE06-D3(BJ)": 0.98}, "band_edges_from_the_vacuum_eV": {"r²SCAN+rVV10": {"highest_filled": -4.67, "lowest_empty": -3.91}, "HSE06-D3(BJ)": {"highest_filled": -4.73, "lowest_empty": -3.75}}, "dipole_e_Å": 0.09}, {"state": "the path's start", "is": "a minimum", "energy_eV": 0.0}, {"state": "saddle 1", "is": "a saddle", "energy_eV": 0.66, "imaginary_wavenumber_per_cm": 215, "bonded_neighbours_Å": {"Al73": "P6 2.37, In1 2.78, In18 3.27", "In1": "P12 2.53, P10 2.55, P13 2.61, Al73 2.78"}, "bader_charges_e": {"Al73": 0.72, "In1": 0.74}, "moments_muB": {"cell": 1.0, "Al73": 0.35, "In3": 0.11}, "gap_eV": {"r²SCAN+rVV10": 0.28, "HSE06-D3(BJ)": 0.43}, "dipole_e_Å": 0.08, "other_bonds_since_the_reactants": "P4–Al73 parted"}, {"state": "intermediate 1", "is": "a minimum", "energy_eV": 0.24, "other_bonds_since_the_reactants": "In3–Al73 formed, and P4–Al73 and In7–Al73 parted"}, {"state": "saddle 2", "is": "a saddle", "energy_eV": 0.76, "imaginary_wavenumber_per_cm": 59, "bonded_neighbours_Å": {"Al73": "P13 2.51, P6 2.72, P12 2.81, In1 2.57", "In1": "P10 2.50, P12 2.77, P13 3.16, Al73 2.57"}, "bader_charges_e": {"Al73": 1.33, "In1": 0.26}, "moments_muB": {"cell": 1.0, "Al73": 0.29, "In3": 0.13, "P12": 0.13}, "gap_eV": {"r²SCAN+rVV10": 0.68, "HSE06-D3(BJ)": 0.86}, "dipole_e_Å": 0.04, "other_bonds_since_the_reactants": "P12–Al73 formed, and P4–Al73 and In7–Al73 parted"}, {"state": "intermediate 2", "is": "a minimum", "energy_eV": 0.69, "other_bonds_since_the_reactants": "P12–Al73 and P13–Al73 formed, and In1–P12, In1–P13, P4–Al73, P6–Al73 and In7–Al73 parted"}, {"state": "saddle 3", "is": "a saddle", "energy_eV": 0.81, "imaginary_wavenumber_per_cm": 90, "bonded_neighbours_Å": {"Al73": "P12 2.31, P13 2.37, In1 2.70", "In1": "P10 2.55, Al73 2.70, In2 3.53"}, "bader_charges_e": {"Al73": 1.47, "In1": 0.32}, "moments_muB": {"cell": 1.0, "Al73": 0.36, "In1": 0.17}, "gap_eV": {"r²SCAN+rVV10": 0.62, "HSE06-D3(BJ)": 0.88}, "dipole_e_Å": 0.06, "other_bonds_since_the_reactants": "P12–Al73 and P13–Al73 formed, and In1–P12, In1–P13, P4–Al73, P6–Al73 and In7–Al73 parted"}, {"state": "intermediate 3", "is": "a minimum", "energy_eV": -0.94, "bonded_neighbours_Å": {"Al73": "P10 2.34, P12 2.35, P13 2.37, In1 3.14", "In1": "P4 2.88, Al73 3.14, In2 3.15"}, "bader_charges_e": {"Al73": 1.95, "In1": 0.34}, "moments_muB": {"cell": 1.0, "In1": 0.31, "In2": 0.22, "Al73": 0.14}, "gap_eV": {"r²SCAN+rVV10": 0.78, "HSE06-D3(BJ)": 0.97}, "dipole_e_Å": 0.12, "other_bonds_since_the_reactants": "In1–In2, In1–P4, P10–Al73, P12–Al73 and P13–Al73 formed, and In1–P10, In1–P12, In1–P13, P4–Al73, P6–Al73 and In7–Al73 parted"}, {"state": "saddle 4", "is": "a saddle", "energy_eV": -0.78, "imaginary_wavenumber_per_cm": 31, "bonded_neighbours_Å": {"Al73": "P13 2.36, P12 2.38, P10 2.39, In1 2.97", "In1": "P4 2.91, Al73 2.97"}, "bader_charges_e": {"Al73": 1.82, "In1": 0.29}, "moments_muB": {"cell": 1.0, "In1": 0.44, "Al73": 0.24}, "gap_eV": {"r²SCAN+rVV10": 0.79, "HSE06-D3(BJ)": 1.02}, "dipole_e_Å": 0.13, "other_bonds_since_the_reactants": "In1–P4, P10–Al73, P12–Al73 and P13–Al73 formed, and In1–P10, In1–P12, In1–P13, P4–Al73, P6–Al73 and In7–Al73 parted"}, {"state": "the path's end", "is": "a minimum", "energy_eV": -0.93, "bonded_neighbours_Å": {"Al73": "P13 2.38, P10 2.39, P12 2.39, In1 2.99", "In1": "Al73 2.99, P4 3.03, P6 3.04"}, "bader_charges_e": {"Al73": 1.8, "In1": 0.32}, "moments_muB": {"cell": 1.0, "In1": 0.41, "Al73": 0.24}, "gap_eV": {"r²SCAN+rVV10": 0.78, "HSE06-D3(BJ)": 1.0}, "dipole_e_Å": 0.13, "other_bonds_since_the_reactants": "In1–P4, In1–P6, P10–Al73, P12–Al73 and P13–Al73 formed, and In1–P10, In1–P12, In1–P13, P4–Al73, P6–Al73 and In7–Al73 parted"}]}, "structures": {"about": "Positions in Å of the reacting groups and the atoms that hold them, with the vacuum along +z. The slab is periodic in its plane, so two bonded atoms may be printed a cell apart. The minima and saddles are r²SCAN+rVV10's.", "the path's start": "In1 0.02 -0.14 15.79; In2 4.16 -0.49 15.36; P4 1.92 4.12 15.81; P6 -1.85 4.04 15.90; P10 2.07 -1.67 16.02; P12 -2.04 -1.65 16.02; P13 0.00 1.31 13.58; In18 -2.05 2.83 13.60; Al73 0.03 2.53 16.30", "saddle 1": "In1 -0.10 -0.31 15.67; In2 4.16 -0.48 15.39; P4 2.07 4.07 15.99; P6 -1.97 4.20 15.80; P10 2.04 -1.65 16.03; P12 -2.09 -1.84 16.00; P13 -0.01 1.34 13.65; In18 -2.08 2.82 13.54; Al73 -0.98 2.18 16.55", "saddle 2": "In1 0.56 -0.25 16.37; In2 4.34 -0.52 15.39; P4 2.14 4.09 16.00; P6 -2.00 3.92 15.76; P10 2.40 -1.93 16.10; P12 -1.84 -1.52 15.88; P13 -0.12 1.35 13.74; In18 -2.10 2.93 13.35; Al73 -1.46 1.26 15.87", "saddle 3": "In1 1.23 0.18 16.80; In2 4.35 -0.58 15.35; P4 2.09 4.14 15.98; P6 -2.08 4.09 15.92; P10 2.43 -1.96 16.12; P12 -1.97 -1.60 15.89; P13 -0.05 1.35 13.66; In18 -2.08 2.95 13.61; Al73 -1.16 0.55 15.59", "saddle 4": "In1 1.13 1.80 17.36; In2 4.14 -0.48 15.35; P4 2.03 4.12 15.85; P6 -2.09 4.09 15.97; P10 1.93 -1.53 15.92; P12 -1.91 -1.54 15.93; P13 -0.01 1.30 13.65; In18 -2.06 2.82 13.72; Al73 0.00 -0.20 15.48", "the path's end": "In1 0.00 2.27 17.24; In2 4.12 -0.49 15.36; P4 2.01 4.12 15.91; P6 -2.02 4.12 15.91; P10 1.92 -1.55 15.93; P12 -1.92 -1.54 15.93; P13 0.00 1.29 13.66; In18 -2.04 2.81 13.66; Al73 0.00 -0.18 15.53"}, "run_times": ["relaxations with the learned potential PET-MAD and D3(BJ), 6 runs (73 atoms): 32 to 88 s each on 8 vCPUs (AMD EPYC, Intel Xeon).", "r²SCAN+rVV10 relaxation in our DFT code, with the learned potential PET-MAD choosing the steps, 8 runs (73 atoms): 202 to 1,473 s each on 16 vCPUs (AMD EPYC, Intel Xeon).", "r²SCAN+rVV10 single point in our DFT code, with a search for lower electronic states, 28 runs (73 atoms): 141 to 949 s each on 16 vCPUs (AMD EPYC, Intel Xeon).", "search for the step's paths with the learned potential PET-MAD and D3(BJ), 2 runs (73 atoms): 2,151 to 3,395 s each on 16 vCPUs (AMD EPYC).", "r²SCAN+rVV10 search for saddles and their ends in our DFT code, with the learned potential PET-MAD choosing the steps, 3 runs (73 atoms): 10,805 to 42,869 s each on 16 vCPUs (Intel Xeon).", "rev-vdW-DF2 single point in our DFT code, with a search for lower electronic states, 4 runs (73 atoms): 87 to 357 s each on 16 vCPUs (AMD EPYC, Intel Xeon).", "RPBE single point in our DFT code, with a search for lower electronic states, 4 runs (73 atoms): 75 to 132 s each on 16 vCPUs (AMD EPYC).", "HSE06-D3(BJ) single point in our DFT code, with a search for lower electronic states, 3 runs (73 atoms): 18 to 52 s each on one H100.", "rev-vdW-DF2 single points on 6 structures in our DFT code, with a search for lower electronic states (73 atoms): 831 s on 16 vCPUs (Intel Xeon).", "RPBE single points on 6 structures in our DFT code, with a search for lower electronic states (73 atoms): 534 s on 16 vCPUs (AMD EPYC).", "HSE06-D3(BJ) single points on 6 structures in our DFT code, with a search for lower electronic states (73 atoms): 2,914 s on 16 vCPUs (AMD EPYC).", "r²SCAN+rVV10 force constants by finite differences in our DFT code, 15 runs (73 atoms): 860 to 4,488 s each on 16 vCPUs (AMD EPYC, AMD EPYC 9755, Intel Xeon, Intel Xeon 6975P-C).", "HSE06-D3(BJ) single point in our DFT code, with a search for lower electronic states (73 atoms): 20 s on one H200.", "rev-vdW-DF2 single points on 7 structures in our DFT code, with a search for lower electronic states (73 atoms): 2,847 s on 16 vCPUs (Intel Xeon).", "RPBE single points on 7 structures in our DFT code, with a search for lower electronic states (73 atoms): 978 s on 16 vCPUs (Intel Xeon).", "HSE06-D3(BJ) single points on 7 structures in our DFT code, with a search for lower electronic states (73 atoms): 152 s on one H100."]}